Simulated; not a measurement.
{"formula": "Mg2IrCu", "space_group": "Fm-3m", "property": "orbital make-up of the electronic states", "method": {"name": "r²SCAN, with Löwdin's projections of the states", "program": "our DFT code", "known_error": "In our tests on 61 crystals, our DFT code and VASP agreed within 0.05 eV on a centre and 1 point on a share nine times in ten, but another choice of orbitals often changes a share by 10 to 60% of itself, and typically moves a centre by 0.1 eV, or by 0.3 for an early metal's d and 0.7 for a metal's p."}, "notes": ["Our DFT code projects the states on free atoms' orbitals, made orthogonal by Löwdin's method, and our own script averages over energy, so counts and shares are approximate.", "A shell's centre is the mean energy of the middle 80% of its filled states, over all its element's atoms, and its marks are the means around their 10% and 90% points. Its count includes its share of the bonds, so a formally empty shell has one too.", "Energies are from the Fermi level, and states are counted down to −12 eV. A shell may have gaps between its marks, so its centre is a mean and needn't be a level. Weight in a distant band can pull a mark far out, and the centre too.", "Densities of states are of both spins, and are converged to about 5%, except beside narrow peaks and in dips. Those at the Fermi level are averaged over about 0.1 eV, so beside a steep edge they take in its tail.", "These states are calculated without spin–orbit coupling, which would split Ir 5d."], "caution": "Some of these results are doubtful; see the notes after them.", "values": {"filled_shells": {"Ir 5d": {"electrons_per_atom": 8.8, "centre_eV": -2.21, "lower_mark_eV": -3.8, "upper_mark_eV": -1.1}, "Cu 3d": {"electrons_per_atom": 9.8, "centre_eV": -3.04, "lower_mark_eV": -3.8, "upper_mark_eV": -2.0}}, "states_at_the_fermi_level_per_eV_per_atom": 0.33, "mean_states_per_eV_per_atom_in_ranges_from_the_fermi_level": {"−1.5 to 0 eV": 0.5, "−0.3 to 0 eV": 0.33, "0 to 0.3 eV": 0.29, "0 to 1.5 eV": 0.3}, "shares_at_the_fermi_level_percent": {"Ir 5d": 33, "Cu 3d": 8, "the rest": 59}, "states_at_the_fermi_level_per_eV_per_atom_of_its_element": {"Ir 5d": 0.43, "Cu 3d": 0.11}}, "structure": {"cell": {"a": 6.189}, "sites": [["Mg", "8c", 0.25, 0.25, 0.25], ["Ir", "4a", 0, 0, 0], ["Cu", "4b", 0.5, 0.5, 0.5]], "relaxed_in": "r²SCAN", "starting_structure": "a calculated one from the Open Quantum Materials Database"}, "ground_state": {"method": "r²SCAN", "program": "our DFT code", "energy_above_hull_meV_per_atom": 34, "magnetic_order": "none"}, "notes_on_the_results": {"notes": ["Within 1.5 eV of the Fermi level the density of states, per eV and atom and averaged over about 0.1 eV, is highest (1.13) at the lower end of that range. Within 1.5 eV of the Fermi level it is lowest (0.27) at −0.55 eV.", "The rest of the states lies in shells that aren't named, such as most elements' outer s, or in no orbital, as between the atoms. At the Fermi level it is so large that the named shells are a poor description. Most metals' empty p shells aren't projected on, so their neighbours' counts and shares take in part of that weight.", "The remaining notes are on the crystal's structure and ground state.", "The crystal's relaxation began in space group Pmmn with 8 atoms in the primitive cell, and ended within 0.03 Å of the higher symmetry of space group Fm-3m."]}, "run_times": {"this_property": ["Our DFT code, r²SCAN single point with density of states (4 atoms, 11×11×11 k-mesh, 21×21×21 k-mesh for the density of states): 47 s on 4 vCPUs (Intel Xeon)."]}}